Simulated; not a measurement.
{"formula": "Ge2SeS", "space_group": "P2_1/m", "property": "dielectric response", "method": {"name": "r²SCAN perturbation theory for the field, and r²SCAN+rVV10 finite displacements for the vibrations, at 0 K", "program": "dft", "known_error": "In our tests against measurements, in r²SCAN, electronic permittivities of main-group and closed-shell compounds were typically 4% too high (65 crystals), and static ones under 20 were 4% off (85, mostly measured at room temperature)."}, "notes": ["In our tests on crystals that have gaps under 1.5 eV and no Pb or Bi, the electronic permittivity was up to 40% off.", "The indices and the reflectance, at normal incidence, hold well below the gap and above the vibrations, and the polarisability is by Clausius and Mossotti's relation. A single permittivity is a mean over directions, and the single index and the reflectance follow from the mean electronic permittivity. The principal indices are listed lowest first, and the birefringence is their spread.", "Tensors have x along a and y in the plane of a and b, and a Born tensor is that of the atom at its site's listed position, with a row for each direction of the field. An element's sites are numbered in the structure's order.", "The listed frequencies are harmonic, at Γ and transverse, with each degenerate set given once. Stability away from Γ wasn't calculated.", "The remaining notes are on the crystal's structure and ground state.", "The gap in r²SCAN+rVV10 is typically 20 to 30% too narrow, by our tests."], "caution": "Some of these results are doubtful; see the notes after them.", "structure": {"cell": {"a": 4.499, "b": 3.708, "c": 10.725, "beta": 90.54}, "sites": [["Ge", "2e", 0.1103, 0.25, 0.3669], ["Ge", "2e", 0.3631, 0.25, 0.8847], ["Se", "2e", 0.5082, 0.25, 0.6536], ["S", "2e", 0.9856, 0.25, 0.1462]], "relaxed_in": "r²SCAN+rVV10", "starting_structure": "an ordered model of a disordered alloy, made by putting other elements into a structure from the Materials Project or the Crystallography Open Database and relaxing it with the learned potential PET-OMat"}, "values": {"static_permittivity": 18.9, "electronic_permittivity": 11.8, "ionic_permittivity": 7.07, "refractive_index": 3.44, "principal_refractive_indices": [3.369, 3.413, 3.523], "birefringence": 0.154, "reflectance_below_the_gap": 0.302, "electronic_polarisability_Å3_per_formula_unit": 16.7, "static_permittivity_tensor": [[17.3, 0, -0.5], [0, 22.0, 0], [-0.5, 0, 17.3]], "electronic_permittivity_tensor": [[11.5, 0, -0.1], [0, 12.4, 0], [-0.1, 0, 11.5]], "born_charges_e": [{"site": "Ge1", "mean": 2.67, "tensor": [[2.67, 0, 0.75], [0, 2.9, 0], [-0.1, 0, 2.44]]}, {"site": "Ge2", "mean": 2.65, "tensor": [[2.23, 0, -0.91], [0, 3.05, 0], [0, 0, 2.68]]}, {"site": "Se", "mean": -2.56, "tensor": [[-2.55, 0, 1.03], [0, -2.72, 0], [0.78, 0, -2.43]]}, {"site": "S", "mean": -2.76, "tensor": [[-2.35, 0, -0.87], [0, -3.23, 0], [-0.68, 0, -2.69]]}], "infrared_active_frequencies_cm-1": [85, 95, 103, 175, 183, 212, 218, 248, 282], "permittivity_that_each_adds": [0.08, 0.38, 0.33, 1.64, 0.72, 0.92, 1.49, 0.73, 0.78], "other_optical_frequencies_cm-1": [40, 43, 60, 89, 97, 123, 178, 191, 218, 225, 271, 313], "highest_polar_longitudinal_frequency_cm-1": 317}, "ground_state": {"method": "r²SCAN+rVV10", "program": "dft", "energy_above_hull_meV_per_atom": 30, "magnetic_order": "none"}, "notes_on_the_results": {"notes": ["Light that passes straight through the layers has indices of 3.389 and 3.523, which differ by 0.134. The least direct gap is only 1.21 eV in r²SCAN, whose gaps are usually too narrow, so the electronic permittivity and the figures that follow from it may be too large. In our tests r²SCAN's ε∞ was 7% above measurement in GaAs, but 29% in Cu₂O, whose band edge has d states.", "For a field straight across the layers the static permittivity is 17.3. Of the 7.07 that the ions add to the mean permittivity, 1.64 comes from the vibration at 175 cm⁻¹ (kinetic energy 52% Se and 48% Ge), 1.49 from that at 218 cm⁻¹ (80% S and 18% Ge) and 0.92 from that at 212 cm⁻¹ (52% Ge and 48% Se). The lowest vibration that adds 0.1 or more is at 95 cm⁻¹ (62% Ge, 28% Se and 11% S), and adds 0.38. The polar vibrations' mean frequency, weighted by what each adds and taken over inverse squares, is 178 cm⁻¹.", "The lowest optical vibration's kinetic energy is 57% Ge and 33% Se, and the highest one's 74% S and 24% Ge.", "The structure's symmetry forbids piezoelectricity."]}, "run_times": {"this_property": ["r²SCAN+rVV10 finite-difference Γ-point phonons with their ground state (8 atoms, 120 k-points): 41 s on 16 vCPUs (AMD EPYC).", "r²SCAN DFPT permittivity and Born charges with their ground state (8 atoms, 120 k-points, 360-point k-mesh for the density and further k-points of its own for the field's response): 80 s on 16 vCPUs (AMD EPYC).", "Together these used 32 vCPU-minutes."]}}